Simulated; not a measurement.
{"formula": "KPb2Cl5", "space_group": "P2_1/c", "property": "the elastic constants, and the bulk, shear and Young's moduli", "method": {"name": "small strains, starting from the crystal as relaxed in r²SCAN", "program": "VASP 6.6.1", "run_in": "r²SCAN", "as_run": ["VASP strained the relaxed crystal, in r²SCAN."], "in_general": "The cell is strained slightly along each independent direction, its atoms are relaxed, and the elastic constants are read from the stresses, in the ground state's own method and magnetic order. The moduli are Hill's means for a dense polycrystal at 0 K. They say how a perfect crystal gives at first, and nothing of when it yields or breaks. Our DFT code, VASP or ABINIT gives the forces and stresses, and our own scripts fit the constants to them. Outside our DFT code they also relax the atoms, and they correct VASP's stress for its cutoff."}, "notes": ["VASP strained the relaxed crystal, in r²SCAN."], "values": {"bulk_modulus_in_GPa": 25, "shear_modulus_in_GPa": 12, "Young's_modulus_in_GPa": 31}, "structure": {"cell": {"a": 8.86, "b": 7.987, "c": 12.566, "beta": 90.03}, "sites": [["K", "4e", 0.0097, 0.0474, 0.329], ["Pb", "4e", 0.2447, 0.5673, 0.4941], ["Pb", "4e", 0.5101, 0.0027, 0.3248], ["Cl", "4e", 0.0409, 0.1761, 0.0838], ["Cl", "4e", 0.265, 0.6898, 0.7201], ["Cl", "4e", 0.2679, 0.1534, 0.8119], ["Cl", "4e", 0.2771, 0.5408, 0.9982], ["Cl", "4e", 0.4576, 0.1646, 0.0999]], "relaxed_in": "r²SCAN", "starting_structure": "a measured one from the Crystallography Open Database"}, "notes_on_the_results": {"notes": ["Elastic constants in GPa (atoms relaxed under strains of about 1%, x along a and y in the plane of a and b): C₁₁ = 44.8, C₁₂ = 17.9, C₁₃ = 20.8, C₂₂ = 33.5, C₂₃ = 15.0, C₃₃ = 39.4, C₄₄ = 12.7, C₅₅ = 12.5, C₆₆ = 15.2, C₁₅ = 0.9, C₂₅ = 0.1, C₃₅ = 0.0, C₄₆ = 0.2.", "A polycrystal, by Hill's mean: bulk modulus 24.6 GPa, shear modulus 12.2 GPa, Young's modulus 31.4 GPa, Poisson's ratio 0.29."]}, "run_times": {"this_calculation": ["The learned potential PET-OMat, finite-difference Hessian to precondition DFT's relaxation, 9 runs (32 atoms): 15 to 21 s each on 4 vCPUs (AMD EPYC), summing to 2.6 min.", "VASP, r²SCAN relaxation in a fixed cell for the elastic constants, 7 runs (32 atoms, 24 k-points): from 6.5 min (1 step) to 22 min (3 steps) on 32 vCPUs, summing to 1.8 h.", "VASP, r²SCAN relaxation in a fixed cell for the elastic constants, 2 runs (32 atoms, 24 k-points): 14 min (2 steps) and 21 min (3 steps) on 16 vCPUs (Intel Xeon).", "Together these used 69 vCPU-hours."]}}